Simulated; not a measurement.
{"material": "β-Ga₂O₃/β-AlIn₀.₂₅Ga₀.₇₅O₃ on β-Ga₂O₃(−201)", "family": "junctions of β-Ga₂O₃'s alloys", "design": {"substrate": "beta-Ga2O3", "face": "-201", "first": "beta-Ga2O3", "second": "beta-AlIn0.25Ga0.75O3"}, "junction": "β-Ga₂O₃/β-AlIn₀.₂₅Ga₀.₇₅O₃ on β-Ga₂O₃(−201)", "structure": "β-gallia", "substrate": "β-Ga₂O₃", "face": "(−201)", "method": {"program": "dft", "version": "0.2.0 for most permittivities and relaxations of superlattices", "settings": "PAW at 520 eV. Each layer is relaxed in r²SCAN as a strained bulk crystal. Its band edges are those of a dielectric-dependent hybrid, which is PBE0 with its share of exact exchange set once to the inverse of the layer's electronic permittivity in r²SCAN. r²SCAN adds the shifts from a finer k-mesh and from spin–orbit coupling. The potentials at the atoms of an r²SCAN superlattice line up the two layers, whose middles are held while the interfaces relax, and the barriers are the mean of its two interfaces'."}, "check_against_measurements": {"summary": "The barrier for electrons was compared with 10 measured junctions of β-(Al,Ga)₂O₃ on β-Ga₂O₃ (Bhuiyan et al., 2020, 2021 and 2023; Wakabayashi et al., 2018), each a valence offset from photoemission plus measured gaps, with up to 52% Al, which was rounded to eighths. Its mean error was 0.07 eV in a value and 0.12 eV in a change between two junctions, but nine of the ten come from one laboratory and are uncertain by 0.15 to 0.2 eV, and four are on (100), which isn't offered here since its calculated value depends by up to 0.2 eV on where the alloy's cell is cut. The barrier for holes, on which the type of alignment rests, failed its check, and the face's effect, alloys with In or more Al, other substrates and the gaps are unchecked.", "properties": {"barrier for electrons": {"bar": "met", "least_change_taken_as_resolved": "0.2 eV"}}, "failed": {"barrier for holes": "an error in a change of 0.133 eV, against a bar of 0.06 and 0.125 for predicting no change"}}, "warnings": "An alloy is one small ordered cell, the interfaces are undoped, and the atoms don't vibrate. Whether a layer could be grown, or would relax its strain, separate or take another structure, is untested.", "definitions": "The barrier for electrons is the second layer's conduction edge less the first's, and that for holes is the first's valence edge less the second's. Of the four methods, the last is the result, and the only one that the check against measurements speaks of. The substrate only sets the lattice in the plane. Strain is positive under tension, against a lattice that in an alloy is interpolated linearly between calculated ones.", "barriers_from_the_first_layer_into_the_second_eV": {"r²SCAN": {"electrons": 0.62, "holes": -0.191}, "HSE06": {"electrons": 0.551, "holes": -0.166}, "dielectric-dependent hybrid": {"electrons": 0.657, "holes": 0.039}, "that hybrid with spin–orbit coupling": {"electrons": 0.657, "holes": 0.039}}, "calculated_alignment": "between straddling and staggered, as one barrier is under 0.1 eV", "layers": [{"material": "β-Ga₂O₃", "is_an_ordered_model_of_an_alloy": false, "strains_along_the_cell_vectors_in_the_plane_percent": [0.0, 0.0], "principal_strains_in_the_plane_percent": [0.0, 0.0], "strain_along_the_growth_percent": -0.01, "mean_bonds_A": {"Ga–O": 1.998, "Ga–O in tetrahedra": 1.844}, "electronic_permittivity_r2scan": 3.77, "share_of_exact_exchange": 0.265, "orbitals_of_the_edges_r2scan": {"valence": {"O 2p": 0.986, "Ga 4p": 0.005, "Ga 3d": 0.007}, "conduction": {"O 2s": 0.318, "O 2p": 0.009, "Ga 4s": 0.66, "Ga 4p": 0.012}}, "gap_eV": {"r²SCAN": 3.023, "HSE06": 4.173, "dielectric-dependent hybrid": 5.05, "that hybrid with spin–orbit coupling": 5.05}, "structure_before_relaxing_A": {"symbols": ["O", "O", "O", "O", "O", "O", "O", "O", "O", "O", "O", "O", "Ga", "Ga", "Ga", "Ga", "Ga", "Ga", "Ga", "Ga"], "cell": [[14.736743, 0.0, 0.0], [0.0, 3.039, 0.0], [3.426622, 0.0, 4.690708]], "positions": [[3.293034, 0.0, 1.017884], [10.661405, 1.5195, 1.017884], [13.059038, 0.0, 1.031956], [5.690666, 1.5195, 1.031956], [8.21748, 0.0, 1.243038], [15.585851, 1.5195, 1.243038], [9.945886, 0.0, 3.44767], [2.577514, 1.5195, 3.44767], [5.104328, 0.0, 3.658752], [12.4727, 1.5195, 3.658752], [14.870332, 0.0, 3.672824], [7.50196, 1.5195, 3.672824], [5.031053, 0.0, 0.028144], [12.399424, 1.5195, 0.028144], [13.132313, 0.0, 4.662564], [5.763942, 1.5195, 4.662564], [14.729686, 0.0, 1.805923], [7.361314, 1.5195, 1.805923], [3.43368, 0.0, 2.884785], [10.802051, 1.5195, 2.884785]]}, "structure_after_relaxing_A": {"symbols": ["O", "O", "O", "O", "O", "O", "O", "O", "O", "O", "O", "O", "Ga", "Ga", "Ga", "Ga", "Ga", "Ga", "Ga", "Ga"], "cell": [[14.736743, 0.0, 0.0], [0.0, 3.039, 0.0], [3.426225, 0.0, 4.690446]], "positions": [[3.297421, 0.0, 1.017088], [10.665793, 1.5195, 1.017088], [13.067988, 0.0, 1.028597], [5.699616, 1.5195, 1.028597], [8.21696, 0.0, 1.236685], [15.585331, 1.5195, 1.236685], [9.946008, 0.0, 3.453761], [2.577637, 1.5195, 3.453761], [5.09498, 0.0, 3.661849], [12.463352, 1.5195, 3.661849], [14.865547, 0.0, 3.673358], [7.497175, 1.5195, 3.673358], [5.039426, 0.0, 0.014017], [12.407798, 1.5195, 0.014017], [13.123541, 0.0, 4.676429], [5.75517, 1.5195, 4.676429], [14.726074, 0.0, 1.811683], [7.357702, 1.5195, 1.811683], [3.436894, 0.0, 2.878763], [10.805266, 1.5195, 2.878763]]}}, {"material": "β-AlIn₀.₂₅Ga₀.₇₅O₃", "is_an_ordered_model_of_an_alloy": true, "strains_along_the_cell_vectors_in_the_plane_percent": [0.11, 0.6], "principal_strains_in_the_plane_percent": [0.11, 0.6], "strain_along_the_growth_percent": -0.18, "mean_bonds_A": {"In–O": 2.132, "Al–O": 1.955, "Al–O in tetrahedra": 1.797, "Ga–O in tetrahedra": 1.841}, "electronic_permittivity_r2scan": 3.4, "share_of_exact_exchange": 0.294, "orbitals_of_the_edges_r2scan": {"valence": {"O 2p": 0.98, "Al 3p": 0.007}, "conduction": {"O 2s": 0.286, "O 2p": 0.09, "In 5s": 0.165, "Al 3s": 0.14, "Al 3p": 0.008, "Ga 4s": 0.296, "Ga 4p": 0.011}}, "gap_eV": {"r²SCAN": 3.452, "HSE06": 4.558, "dielectric-dependent hybrid": 5.746, "that hybrid with spin–orbit coupling": 5.746}, "structure_before_relaxing_A": {"symbols": ["O", "O", "O", "O", "O", "O", "O", "O", "O", "O", "O", "O", "In", "Al", "Al", "Al", "Al", "Ga", "Ga", "Ga"], "cell": [[14.736743, 0.0, 0.0], [0.0, 3.039, 0.0], [3.399113, 0.0, 4.64372]], "positions": [[3.287064, 0.0, 1.007687], [10.655436, 1.5195, 1.007687], [13.052986, 0.0, 1.021618], [5.684614, 1.5195, 1.021618], [8.21019, 0.0, 1.230586], [15.578561, 1.5195, 1.230586], [9.925667, 0.0, 3.413134], [2.557295, 1.5195, 3.413134], [5.082871, 0.0, 3.622101], [12.451243, 1.5195, 3.622101], [14.848792, 0.0, 3.636033], [7.480421, 1.5195, 3.636033], [5.030887, 0.0, 0.027862], [12.399259, 1.5195, 0.027862], [13.104969, 0.0, 4.615858], [5.736597, 1.5195, 4.615858], [14.719095, 0.0, 1.787832], [7.350723, 1.5195, 1.787832], [3.416761, 0.0, 2.855888], [10.785133, 1.5195, 2.855888]]}, "structure_after_relaxing_A": {"symbols": ["O", "O", "O", "O", "O", "O", "O", "O", "O", "O", "O", "O", "In", "Al", "Al", "Al", "Al", "Ga", "Ga", "Ga"], "cell": [[14.736743, 0.0, 0.0], [0.0, 3.039, 0.0], [3.457972, 0.0, 4.645334]], "positions": [[3.086415, -0.0, 1.039402], [10.767734, 1.5195, 0.932976], [13.088442, -0.0, 0.976015], [5.774013, 1.5195, 1.174379], [8.386043, 0.0, 1.196923], [15.463476, 1.5195, 1.257423], [10.16043, 0.0, 3.339848], [2.503892, 1.5195, 3.447463], [4.974859, -0.0, 3.753018], [12.619109, 1.5195, 3.677327], [14.897972, -0.0, 3.597919], [7.332486, 1.5195, 3.600368], [5.01572, -0.0, -0.014876], [12.409303, 1.5195, -0.00709], [13.279413, 0.0, 4.608712], [5.621607, 1.5195, 4.675388], [14.690687, -0.0, 1.784245], [7.488544, 1.5195, 1.744209], [3.359591, -0.0, 2.887664], [11.027418, 1.5195, 2.782024]]}}], "superlattice": {"thicknesses_A": {"β-AlIn₀.₂₅Ga₀.₇₅O₃": 13.9, "β-Ga₂O₃": 14.1}, "atoms_held": [1, 4, 7, 10, 13, 16, 19, 22, 25, 28, 31, 34, 37, 40, 43, 46, 49, 52, 55, 58, 61, 64, 67, 70, 73, 76, 79, 82, 85, 88, 91, 94, 97, 100, 103, 106, 109, 112, 115, 118], "structure_before_relaxing_A": {"symbols": ["O", "O", "O", "O", "O", "O", "O", "O", "O", "O", "O", "O", "O", "O", "O", "O", "O", "O", "O", "O", "O", "O", "O", "O", "O", "O", "O", "O", "O", "O", "O", "O", "O", "O", "O", "O", "In", "In", "In", "Al", "Al", "Al", "Al", "Al", "Al", "Al", "Al", "Al", "Al", "Al", "Al", "Ga", "Ga", "Ga", "Ga", "Ga", "Ga", "Ga", "Ga", "Ga", "O", "O", "O", "O", "O", "O", "O", "O", "O", "O", "O", "O", "O", "O", "O", "O", "O", "O", "O", "O", "O", "O", "O", "O", "O", "O", "O", "O", "O", "O", "O", "O", "O", "O", "O", "O", "Ga", "Ga", "Ga", "Ga", "Ga", "Ga", "Ga", "Ga", "Ga", "Ga", "Ga", "Ga", "Ga", "Ga", "Ga", "Ga", "Ga", "Ga", "Ga", "Ga", "Ga", "Ga", "Ga", "Ga"], "cell": [[14.736743, 0.0, 0.0], [0.0, 3.039, 0.0], [5.915848, 0.0, 28.00734]], "positions": [[3.086415, 0.0, 1.039402], [6.544387, 0.0, 5.684736], [10.002359, 0.0, 10.33007], [10.767734, 1.5195, 0.932976], [14.225706, 1.5195, 5.57831], [2.946935, 1.5195, 10.223644], [13.088442, 0.0, 0.976015], [1.809671, 0.0, 5.621349], [5.267643, 0.0, 10.266683], [5.774013, 1.5195, 1.174379], [9.231985, 1.5195, 5.819713], [12.689957, 1.5195, 10.465047], [8.386043, 0.0, 1.196923], [11.844015, 0.0, 5.842257], [15.301987, 0.0, 10.487591], [0.726733, 1.5195, 1.257423], [4.184705, 1.5195, 5.902757], [7.642677, 1.5195, 10.548091], [10.16043, 0.0, 3.339848], [13.618402, 0.0, 7.985182], [17.076374, 0.0, 12.630516], [2.503892, 1.5195, 3.447463], [5.961864, 1.5195, 8.092797], [9.419836, 1.5195, 12.738131], [4.974859, 0.0, 3.753018], [8.432831, 0.0, 8.398352], [11.890803, 0.0, 13.043686], [12.619109, 1.5195, 3.677327], [16.077081, 1.5195, 8.322661], [4.79831, 1.5195, 12.967995], [14.897972, 0.0, 3.597919], [3.619201, 0.0, 8.243253], [7.077173, 0.0, 12.888587], [7.332486, 1.5195, 3.600368], [10.790458, 1.5195, 8.245702], [14.24843, 1.5195, 12.891036], [10.931568, 0.0, 27.992464], [8.473692, 0.0, 4.630458], [11.931664, 0.0, 9.275792], [18.325151, 1.5195, 28.00025], [1.130532, 1.5195, 4.638244], [4.588504, 1.5195, 9.283578], [13.279413, 0.0, 4.608712], [2.000642, 0.0, 9.254046], [5.458614, 0.0, 13.89938], [5.621607, 1.5195, 4.675388], [9.079579, 1.5195, 9.320722], [12.537551, 1.5195, 13.966056], [14.690687, 0.0, 1.784245], [3.411916, 0.0, 6.429579], [6.869888, 0.0, 11.074913], [7.488544, 1.5195, 1.744209], [10.946516, 1.5195, 6.389543], [14.404488, 1.5195, 11.034877], [3.359591, 0.0, 2.887664], [6.817563, 0.0, 7.532998], [10.275535, 0.0, 12.178332], [11.027418, 1.5195, 2.782024], [14.48539, 1.5195, 7.427358], [3.206619, 1.5195, 12.072692], [13.671337, 0.0, 14.95309], [17.097562, 0.0, 19.643536], [5.787044, 0.0, 24.333982], [6.302966, 1.5195, 14.95309], [9.729191, 1.5195, 19.643536], [13.155416, 1.5195, 24.333982], [8.705161, 0.0, 14.964599], [12.131386, 0.0, 19.655045], [15.557611, 0.0, 24.345491], [16.073532, 1.5195, 14.964599], [4.763014, 1.5195, 19.655045], [8.189239, 1.5195, 24.345491], [3.854133, 0.0, 15.172687], [7.280358, 0.0, 19.863133], [10.706583, 0.0, 24.553579], [11.222504, 1.5195, 15.172687], [14.648729, 1.5195, 19.863133], [18.074954, 1.5195, 24.553579], [5.583181, 0.0, 17.389763], [9.009406, 0.0, 22.080209], [12.435631, 0.0, 26.770655], [12.951553, 1.5195, 17.389763], [16.377778, 1.5195, 22.080209], [19.804003, 1.5195, 26.770655], [15.468896, 0.0, 17.597851], [18.895121, 0.0, 22.288297], [7.584603, 0.0, 26.978743], [8.100525, 1.5195, 17.597851], [11.52675, 1.5195, 22.288297], [14.952975, 1.5195, 26.978743], [10.50272, 0.0, 17.60936], [13.928945, 0.0, 22.299806], [17.35517, 0.0, 26.990252], [17.871091, 1.5195, 17.60936], [6.560573, 1.5195, 22.299806], [9.986798, 1.5195, 26.990252], [15.413342, 0.0, 13.950019], [4.102824, 0.0, 18.640465], [7.529049, 0.0, 23.330911], [8.044971, 1.5195, 13.950019], [11.471196, 1.5195, 18.640465], [14.897421, 1.5195, 23.330911], [8.760714, 0.0, 18.612431], [12.186939, 0.0, 23.302877], [15.613164, 0.0, 27.993323], [16.129086, 1.5195, 18.612431], [19.555311, 1.5195, 23.302877], [8.244793, 1.5195, 27.993323], [10.363247, 0.0, 15.747685], [13.789472, 0.0, 20.438131], [17.215697, 0.0, 25.128577], [17.731618, 1.5195, 15.747685], [6.4211, 1.5195, 20.438131], [9.847325, 1.5195, 25.128577], [13.81081, 0.0, 16.814765], [17.237035, 0.0, 21.505211], [5.926517, 0.0, 26.195657], [6.442439, 1.5195, 16.814765], [9.868664, 1.5195, 21.505211], [13.294889, 1.5195, 26.195657]]}, "structure_after_relaxing_A": {"symbols": ["O", "O", "O", "O", "O", "O", "O", "O", "O", "O", "O", "O", "O", "O", "O", "O", "O", "O", "O", "O", "O", "O", "O", "O", "O", "O", "O", "O", "O", "O", "O", "O", "O", "O", "O", "O", "In", "In", "In", "Al", "Al", "Al", "Al", "Al", "Al", "Al", "Al", "Al", "Al", "Al", "Al", "Ga", "Ga", "Ga", "Ga", "Ga", "Ga", "Ga", "Ga", "Ga", "O", "O", "O", "O", "O", "O", "O", "O", "O", "O", "O", "O", "O", "O", "O", "O", "O", "O", "O", "O", "O", "O", "O", "O", "O", "O", "O", "O", "O", "O", "O", "O", "O", "O", "O", "O", "Ga", "Ga", "Ga", "Ga", "Ga", "Ga", "Ga", "Ga", "Ga", "Ga", "Ga", "Ga", "Ga", "Ga", "Ga", "Ga", "Ga", "Ga", "Ga", "Ga", "Ga", "Ga", "Ga", "Ga"], "cell": [[14.736743, 0.0, 0.0], [0.0, 3.039, 0.0], [5.915848, 0.0, 28.00734]], "positions": [[3.129548, 0.0, 1.060068], [6.544387, 0.0, 5.684736], [10.018789, 0.0, 10.335706], [10.823136, 1.5195, 0.964651], [14.225706, 1.5195, 5.57831], [2.934438, 1.5195, 10.259387], [13.121518, 0.0, 0.980968], [1.809671, 0.0, 5.621349], [5.273847, 0.0, 10.248732], [5.734454, 1.5195, 1.170335], [9.231985, 1.5195, 5.819713], [12.722624, 1.5195, 10.490187], [8.329892, -0.0, 1.241516], [11.844015, 0.0, 5.842257], [15.298604, 0.0, 10.472913], [0.699421, 1.5195, 1.293887], [4.184705, 1.5195, 5.902757], [7.650295, 1.5195, 10.562888], [10.161208, -0.0, 3.349093], [13.618402, 0.0, 7.985182], [16.885364, -0.0, 12.700177], [2.505175, 1.5195, 3.44696], [5.961864, 1.5195, 8.092797], [9.483628, 1.5195, 12.743869], [4.985942, 0.0, 3.762429], [8.432831, 0.0, 8.398352], [12.001904, 0.0, 13.00794], [12.634123, 1.5195, 3.681837], [16.077081, 1.5195, 8.322661], [4.661264, 1.5195, 12.979441], [14.904567, -0.0, 3.618867], [3.619201, 0.0, 8.243253], [6.962511, -0.0, 12.883135], [7.319266, 1.5195, 3.620003], [10.790458, 1.5195, 8.245702], [14.403692, 1.5195, 12.958538], [10.936454, 0.0, 27.957472], [8.473692, 0.0, 4.630458], [11.94967, 0.0, 9.295819], [18.385351, 1.5195, 28.012125], [1.130532, 1.5195, 4.638244], [4.587953, 1.5195, 9.304128], [13.285213, -0.0, 4.62787], [2.000642, 0.0, 9.254046], [5.328452, -0.0, 13.908853], [5.627211, 1.5195, 4.692372], [9.079579, 1.5195, 9.320722], [12.68498, 1.5195, 13.91811], [14.686737, -0.0, 1.822411], [3.411916, 0.0, 6.429579], [6.858101, -0.0, 11.065054], [7.431761, 1.5195, 1.770668], [10.946516, 1.5195, 6.389543], [14.442717, 1.5195, 11.087894], [3.375161, 0.0, 2.907535], [6.817563, 0.0, 7.532998], [10.349556, 0.0, 12.184407], [11.034968, 1.5195, 2.809833], [14.48539, 1.5195, 7.427358], [3.03554, 1.5195, 12.138901], [13.628432, -0.0, 14.932274], [17.097562, 0.0, 19.643536], [5.770258, -0.0, 24.33214], [6.251287, 1.5195, 14.921591], [9.729191, 1.5195, 19.643536], [13.171504, 1.5195, 24.296698], [8.675723, -0.0, 14.95799], [12.131386, 0.0, 19.655045], [15.548569, -0.0, 24.365974], [16.091109, 1.5195, 14.972077], [4.763014, 1.5195, 19.655045], [8.159463, 1.5195, 24.319808], [3.903507, 0.0, 15.133066], [7.280358, 0.0, 19.863133], [10.717297, 0.0, 24.56804], [11.25277, 1.5195, 15.148315], [14.648729, 1.5195, 19.863133], [18.061501, 1.5195, 24.537177], [5.581124, 0.0, 17.380922], [9.009406, 0.0, 22.080209], [12.633297, 0.0, 26.704361], [12.94935, 1.5195, 17.390692], [16.377778, 1.5195, 22.080209], [19.74376, 1.5195, 26.772664], [15.453584, -0.0, 17.59222], [18.895121, 0.0, 22.288297], [7.471795, -0.0, 27.024181], [8.085133, 1.5195, 17.592876], [11.52675, 1.5195, 22.288297], [15.095526, 1.5195, 26.969685], [10.496585, 0.0, 17.589659], [13.928945, 0.0, 22.299806], [17.467155, 0.0, 26.997543], [17.873409, 1.5195, 17.592761], [6.560573, 1.5195, 22.299806], [9.821953, 1.5195, 26.915467], [15.400625, -0.0, 13.972868], [4.102824, 0.0, 18.640465], [7.508869, -0.0, 23.308999], [7.986915, 1.5195, 13.938321], [11.471196, 1.5195, 18.640465], [14.903553, 1.5195, 23.309388], [8.758188, 0.0, 18.593352], [12.186939, 0.0, 23.302877], [15.739142, 0.0, 27.989837], [16.122307, 1.5195, 18.593283], [19.555311, 1.5195, 23.302877], [8.095566, 1.5195, 28.043786], [10.366284, 0.0, 15.709811], [13.789472, 0.0, 20.438131], [17.220899, -0.0, 25.144456], [17.774306, 1.5195, 15.719866], [6.4211, 1.5195, 20.438131], [9.813391, 1.5195, 25.066864], [13.794411, -0.0, 16.795579], [17.237035, 0.0, 21.505211], [5.8526, -0.0, 26.191527], [6.433637, 1.5195, 16.788349], [9.868664, 1.5195, 21.505211], [13.473697, 1.5195, 26.125115]]}}, "run_times": ["r²SCAN relaxation of a strained layer in the DFT code (20 atoms): 19 s on 16 vCPUs (AMD EPYC).", "r²SCAN bands and permittivity of a strained layer in the DFT code (20 atoms): 196 s on 16 vCPUs (AMD EPYC).", "r²SCAN, HSE06, dielectric-dependent hybrid and spin–orbit levels of a strained layer in the DFT code (20 atoms): 56 s on 16 vCPUs (Intel Xeon).", "r²SCAN relaxation of a strained layer in the DFT code (20 atoms): 40 s on 16 vCPUs (AMD EPYC).", "r²SCAN bands and permittivity of a strained layer in the DFT code (20 atoms): 39 s on 16 vCPUs (AMD EPYC).", "r²SCAN, HSE06, dielectric-dependent hybrid and spin–orbit levels of a strained layer in the DFT code (20 atoms): 39 s on 16 vCPUs (AMD EPYC).", "r²SCAN relaxation of the superlattice (120 atoms): 66 s on 16 vCPUs (AMD EPYC)."]}